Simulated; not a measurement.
{"formula": "SeF", "space_group": "P1", "property": "band gap", "method": {"name": "HSE06, without phonons or spin–orbit coupling, but for the values that name the coupling", "program": "dft", "known_error": "In our tests on 150 semiconductors to which it gave 1 to 4 eV, HSE06 missed the measured gap by 0.3 eV on average, and was up to about 1 eV too narrow in ionic ones."}, "notes": ["The change that spin–orbit coupling makes to the gap is from HSE06 made self-consistent with it.", "In our tests on 16 gaps under 4 eV, HSE06 with the coupling was 0.2 eV narrower than measured on average, and it can be 1 eV narrower in an ionic crystal.", "Coordinates of k are in the reciprocal axes of the conventional cell."], "structure": {"cell": {"a": 4.924, "b": 4.747, "c": 7.148, "alpha": 95.66, "beta": 99.09, "gamma": 95.19}, "sites": [["Se", "1a", 0, 0, 0], ["Se", "1a", 0.0478, 0.2684, 0.4351], ["Se", "1a", 0.4354, 0.6127, 0.5397], ["Se", "1a", 0.7025, 0.5374, 0.3024], ["F", "1a", 0.0349, 0.8246, 0.7828], ["F", "1a", 0.1841, 0.3122, 0.974], ["F", "1a", 0.3315, 0.8822, 0.0906], ["F", "1a", 0.7098, 0.1467, 0.8719]], "relaxed_in": "r²SCAN+rVV10", "starting_structure": "a calculated one from the Alexandria database"}, "values": {"band_gap_eV": 2.45, "gap_type": "direct", "valence_top_at": "zone-boundary point k = (0.5, −0.5, 0)", "conduction_bottom_at": "zone-boundary point k = (0.5, −0.5, 0)", "least_direct_gap_eV": 2.45, "band_gap_with_spin_orbit_eV": 2.33, "gap_type_with_spin_orbit": "indirect", "valence_top_with_spin_orbit_at": "near k = (−0.4, 0.49, 0.09)", "conduction_bottom_with_spin_orbit_at": "near k = (−0.49, 0.51, 0.03)", "least_direct_gap_with_spin_orbit_eV": 2.38}, "ground_state": {"method": "r²SCAN+rVV10", "program": "dft", "energy_above_hull_meV_per_atom": 46, "band_gap_eV": 1.82, "magnetic_order": "none"}, "notes_on_the_results": {"notes": ["The valence bands are as high at a point near k = (−0.41, 0.49, 0.03), to within 0.01 eV.", "The remaining notes are on the crystal's structure and ground state.", "Another structure of this formula, one from Alexandria in space group P1 too but with its atoms arranged differently, lies 13 meV per atom below the crystal."]}, "run_times": {"this_property": ["HSE06 single point with band energies, 2 runs (8 atoms): 21 s (40 k-points, bands at 5 k-points) and 41 s (64 k-points, bands at 3 k-points) on 16 vCPUs (Intel Xeon).", "r²SCAN+SOC single point with band energies (8 atoms, 40 k-points, with a search for the band edges over many further k-points): 22 s on 16 vCPUs (Intel Xeon).", "HSE06+SOC single point with band energies (8 atoms, 40 k-points, bands at 4 k-points): 3.5 min on 16 vCPUs (Intel Xeon).", "r²SCAN single point (8 atoms, 64 k-points): 16 s on 4 vCPUs (Intel Xeon).", "r²SCAN single point (8 atoms, 270 k-points): 12 s on 16 vCPUs (Intel Xeon).", "r²SCAN single point with band energies (8 atoms, 64 k-points, bands at 225 k-points): 29 s on 16 vCPUs (Intel Xeon).", "r²SCAN single point with band energies, 3 runs (8 atoms, 64 k-points): from 19 s (bands at 15 k-points) to 28 s (bands at 60 k-points) on 4 vCPUs (Intel Xeon), summing to 70 s.", "Together these used 95 vCPU-minutes."]}}